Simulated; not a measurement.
{"property": "capture of carriers at a defect's level", "host": "Hf₀.₅Zr₀.₅O₂ in hafnia's polar orthorhombic form, with Hf and Zr in alternate (001) planes", "formula": "HfZrO4", "space_group": "Pc", "defect": "Rh on a site of Hf", "symbol": "Rh_Hf", "level": "(-4/-5)", "method": "Every value is calculated by DFT, and not measured, in our plane-wave PAW DFT code. Each is under its method's name: the screened hybrid HSE06; DD-r²SCAN, which is r²SCAN with a share of 1/ε∞ = 0.205 of unscreened exact exchange; the middle-range hybrid HISS; or plain r²SCAN, whose gap is too narrow. The cell has 144 sites, on r²SCAN's lattice, with one mean-value k-point and smooth cutoffs centred on 510 eV (HSE06 and HISS) and 540 eV (DD-r²SCAN and r²SCAN). Each charge's start came from a search of many sites, shapes and spins in r²SCAN and HSE06. HSE06 relaxed those starts. To find two states that a downhill path joins, one charge's structure is then given the other charge and relaxed. Each method relaxed both states at those spins, and followed each along the line through the minima, with closed shells kept unpolarised. Lower electronic states were searched for at both minima's structures, and not at the other points. The points take a looser SCF tolerance than the default, which moved a test's energy by under 0.2 meV. Where the carrier leaves its orbital on the defect, the difference of the two curves is extended as a straight line. Levels have Kumagai and Oba's correction (Phys. Rev. B 89, 195205), and count from that method's own band edges. The ions beyond the cell are added, as a second vibration that a point charge displaces, to the relaxation energies, Huang–Rhys factors, light, barriers and cross-sections. Cross-sections follow Alkauskas, Yan and Van de Walle (Phys. Rev. B 90, 075202), on each method's anharmonic curves. All take HSE06's electron–phonon coupling with the bands within 26 meV of the edge, uncorrected for the cell's charge, and a point charge's Sommerfeld factor at HSE06's harmonic mean mass. That analysis is by our own code. There is no spin–orbit coupling, dispersion term, vibrational entropy or narrowing of the gap by vibrations.", "lab_check": {"result": "This kind missed most of the marks that were set before it was compared with measurements. Only its levels passed. The figures are HSE06's, mostly for Si, Ge and GaN, and no gate oxide or silicon nitride was checked.", "levels": "Passed in HSE06 and DD-r²SCAN, and missed in the other two. 55 of 57 were found, and missed by 0.13 eV on average (10% of the gap), and by up to 0.67. DD-r²SCAN's missed by 0.13, HISS's by 0.18 and r²SCAN's by 0.28. Differences within a host missed by 0.14 eV, which is 90% of their mean size, though those over 0.2 eV had the right sign in 93% of pairs. The only three in oxides (Ga₂O₃ and ZnO) were all about 0.4 eV too shallow (34 to 71% of their depth). HSE06's gaps of GaN and AlN are 8% too narrow, and the other hybrids' 5 to 16% too wide. Oxides' gaps may be further off.", "relaxation_energies": "Missed. 20 were too large by 0.17 eV on average (53% of the measured mean), as an offset and not a factor, and the other hybrids' were larger still. In GaN about 0.07 eV of that comes from how the measured ones are defined. Changes within a host were good to 28%, and those over 0.1 eV had the right sign in 96% of pairs. Ten phonon energies were 37% too low, largely as they leave out the ions beyond the cell.", "light": "Missed. All 16 energies were too low, by 0.45 eV on average (17%; DD-r²SCAN's missed by 12% and HISS's by 11%) and by up to 1.3 in ZnO, though changes over 0.2 eV within a host all had the right sign. Ten widths in GaN were within 11% on average, but their order was unreliable.", "cross_sections": "Missed badly. 30 of 44 got a value. The 16 that release under three times their relaxation energy were off by a median factor of 10, and by up to 10⁵. The other 14 were off by a median factor of about 6,000, and by up to 10¹⁰ or more, nearly all too low, as were all 7 at attractive centres.", "barriers": "Missed. The cross-sections' own had a value for only 11, which missed by 0.02 eV on average, or as much as their size. Of the 16 classical barriers on the curves, 8 were under 0.1 eV, and the rest were 0.12 to 2.3 eV. So a high barrier or a small cross-section here doesn't show that the real capture is slow."}, "known_error": "A random sample, of 69 levels of 25 defects, was repeated in HSE06 in a cell about twice as large, at one k-point. In gaps over 2 eV the levels moved by 0.3% of the gap on average, the relaxation energies by 1.5% of their mean and the barriers by 5% of theirs. In narrower gaps those were 1.3%, 7% and 27%, the last mostly in a few cases. Cross-sections typically moved under twofold, but at worst by over 10⁵ (in Ge). By the later, fuller set of those repeats, about one in nine distances between the minima, and one in seven Huang–Rhys factors, moved by 10% or more. Searching 26 crossings in all coordinates changed their barriers by about 20% of their mean, and lowered 5 by over 0.1 eV. In a small cell, VASP's HSE06 repeated 172 sums of the two relaxation energies to 0.3% of their mean in the wider gaps, and to 0.5% in the narrower. In one more it ended in another electronic state, and was 55% higher. A barrier that rests on an extended curve is rough. Searching 47 defects again, with three times the random moves, found a state that was over 0.1 eV lower at 5 of their 154 stable charges (3%), all in oxides.", "definitions": "Q is the mass-weighted distance along the straight line from the higher charge's minimum (x = 0) to the lower's (x = 1). A charge's relaxation energy is its energy at the other's structure above its own minimum. Its phonon energy is from the cell's curvature along Q about that minimum, and its Huang–Rhys factor counts the phonons in its relaxation. A barrier on the curves is the least classical energy at which the two states meet, with the carrier at its band's edge. Tunnelling or a crossing off the line can make a real activation energy far lower, and a repulsive centre's field adds to it. Marcus's is (released − λ)²/4λ, for the mean relaxation energy λ, where the two are within twofold. A capture is inverted if it releases more than the final charge's relaxation energy. Light's energies are vertical ones, between the level and that band's edge. They're given where they lie in the gap and both charges keep the carrier on the defect, and don't show that it glows. A width is at half height, for a Gaussian. It takes one vibration along the line for all those in the cell, and so is narrower than they would give wherever soft and stiff ones both take part. A cross-section is for direct capture by many phonons alone, into one final structure, and is the coefficient over √(3kT/m), with the density-of-states mass. It leaves out capture through excited or hydrogen-like states, other vibrations, Auger capture and light, so a real one can be far larger. The carrier is taken to be in its band, though many oxides trap holes by themselves. A host's atom between the sites, with an empty site beside it, has sometimes just swung aside by about 1 Å, with its bonds whole. A small v is a vacancy.", "notes_with_values_in_HSE06_unless_they_name_another_method": ["In this host HSE06 traps a hole with no defect, about 0.35 eV from its band's edge. So a defect binds one only by as much as its level is deeper than that.", "Some of these results are doubtful; see the notes after them."], "band_gap_eV": {"HSE06": 5.62, "DD-r²SCAN": 6.33, "HISS": 6.49, "r²SCAN": 4.47}, "level_above_valence_band_eV": {"HSE06": 4.59, "DD-r²SCAN": 5.06, "HISS": 5.49, "r²SCAN": 3.72}, "distance_between_the_minima_u½Å": {"HSE06": 3.31, "DD-r²SCAN": 3.43, "HISS": 3.37, "r²SCAN": 3.34}, "longest_move_of_an_atom_Å": {"HSE06": 0.26, "DD-r²SCAN": 0.27, "HISS": 0.26, "r²SCAN": 0.27}, "part_of_each_relaxation_energy_from_ions_beyond_the_cell_eV": 0.29, "states": [{"charge": -4, "net_spin_μB": 1, "structure_in_HSE06": "One Rh lies between the sites, with 4 O at 2.10 to 2.48 Å, 1 Hf at 2.68 Å and 2 Zr at 2.82 to 2.91 Å. A 7-fold site of Hf is empty, 1.09 Å from the Rh. Of the host's other atoms, these have drawn together: O–Zr from 3.23 to 2.59 Å and O–Hf from 3.44 to 2.57 Å.", "relaxation_energy_eV": {"HSE06": 1.13, "DD-r²SCAN": 1.2, "HISS": 1.22, "r²SCAN": 1.08}, "phonon_energy_meV": {"HSE06": 26, "DD-r²SCAN": 26, "HISS": 26, "r²SCAN": 25}, "Huang_Rhys_factor": {"HSE06": 36.0, "DD-r²SCAN": 39.0, "HISS": 39.0, "r²SCAN": 36.0}}, {"charge": -5, "net_spin_μB": 0, "structure_in_HSE06": "One Rh lies between the sites, with 3 O at 2.04 to 2.39 Å, 1 Hf at 2.51 Å and 2 Zr at 2.67 to 2.78 Å. A 7-fold site of Hf is empty, 1.27 Å from the Rh. Of the host's other atoms, these have drawn together: O–Zr from 3.23 to 2.45 Å and O–Hf from 3.44 to 2.61 Å.", "relaxation_energy_eV": {"HSE06": 1.26, "DD-r²SCAN": 1.34, "HISS": 1.37, "r²SCAN": 1.18}, "phonon_energy_meV": {"HSE06": 28, "DD-r²SCAN": 28, "HISS": 29, "r²SCAN": 27}, "Huang_Rhys_factor": {"HSE06": 38.0, "DD-r²SCAN": 41.0, "HISS": 41.0, "r²SCAN": 36.0}}], "electron_capture": {"reaction": "Rh_Hf(-4) + e⁻ → Rh_Hf(-5)", "centre": "repulsive", "energy_released_eV": {"HSE06": 1.02, "DD-r²SCAN": 1.27, "HISS": 1.01, "r²SCAN": 0.74}, "barrier_on_the_curves_eV": {"HSE06": 0.01, "DD-r²SCAN": 0.0, "HISS": 0.02, "r²SCAN": 0.04}, "Marcus's_barrier_eV": {"HSE06": 0.01, "DD-r²SCAN": 0.0, "HISS": 0.02, "r²SCAN": 0.03}, "absorbed_light_that_frees_the_carrier_eV": {"HSE06": 2.16, "DD-r²SCAN": 2.47, "HISS": 2.23, "r²SCAN": 1.83}, "doubts_on_the_cross_section": "A point charge overstates the repulsion of so heavy or weakly screened a carrier.", "direct_multiphonon_cross_section_at_300_K_cm²": {"HSE06": 1.8e-21, "DD-r²SCAN": 2.8e-21, "HISS": 1.1e-21, "r²SCAN": 5.7e-22}, "its_range_among_the_hybrids_in_decades": 0.4, "in_HSE06": {"coupling_eV_per_u½Å": 0.012, "coupling_taken_at": "Rh_Hf(-5)", "Sommerfeld_factor_at_300_K": 7.9e-07, "coefficient_at_300_K_cm³_per_s": 1.5e-14, "cross_section_cm²": {"150 K": 2.8e-23, "450 K": 1.2e-20}, "its_activation_energy_near_300_K_eV": 0.13}}, "hole_capture": {"reaction": "Rh_Hf(-5) + h⁺ → Rh_Hf(-4)", "centre": "attractive", "energy_released_eV": {"HSE06": 4.59, "DD-r²SCAN": 5.06, "HISS": 5.49, "r²SCAN": 3.72}, "barrier_rests_on_an_extended_curve_in": "HSE06, DD-r²SCAN and HISS", "barrier_on_the_curves_eV": {"HSE06": "over 2.5", "DD-r²SCAN": "over 2.5", "HISS": "over 2.5", "r²SCAN": "not found, as too few points count"}, "Marcus's_barrier_eV": {"HSE06": 2.42, "DD-r²SCAN": "over 2.5", "HISS": "over 2.5", "r²SCAN": 1.49}, "emitted_light_eV": {"HSE06": 3.46, "DD-r²SCAN": 3.86, "HISS": 4.26, "r²SCAN": 2.64}, "its_width_at_0_K_eV": {"HSE06": 0.48, "DD-r²SCAN": 0.49, "HISS": 0.5, "r²SCAN": 0.47}, "doubts_on_the_cross_section": "In HSE06 the capture releases over three times its relaxation energy, where one vibration gives far too little, and other routes usually take over. An attractive centre often captures much faster through its hydrogen-like states.", "direct_multiphonon_cross_section_at_300_K_cm²": {"HSE06": "under 1e-24", "DD-r²SCAN": "under 1e-24", "HISS": "under 1e-24"}, "in_HSE06": {"coupling_eV_per_u½Å": 0.0046, "coupling_taken_at": "Rh_Hf(-4)", "Sommerfeld_factor_at_300_K": 45.0}}, "agreement_between_methods": {"the_level_lies": {"in the gap's upper half": "HSE06, DD-r²SCAN, HISS and r²SCAN"}, "the_lower_barrier_on_the_curves_is": {"the electron's": "HSE06, DD-r²SCAN and HISS"}, "the_electron's_capture_is": {"not inverted": "HSE06, DD-r²SCAN, HISS and r²SCAN"}, "the_hole's_capture_is": {"inverted": "HSE06, DD-r²SCAN, HISS and r²SCAN"}, "range_of_λ_among_the_hybrids_as_percent_of_its_mean": 8}, "atoms_in_HSE06": {"orbital_that_takes_the_carrier": "By Löwdin's projections at x = 0.5 and one k-point, which can make like atoms differ, it has 64% on Rh1 (mostly d) and 11% on Zr1 (mostly d), and 1% on the half of the atoms that is furthest from the defect.", "bonds_and_near_distances_that_change_most_Å_from_-4_to_-5": ["Zr3–O3 3.208 → 2.888", "O5–Rh1 2.479 → 2.766", "O3–Rh1 2.202 → 2.394", "Hf1–Rh1 2.679 → 2.506", "Zr1–Rh1 2.816 → 2.670", "O2–Zr2 2.594 → 2.453"], "columns": "atom | place at x = 0, in Å from the defect's middle | move to x = 1, in Å | moments at x = 0 and 1, in μB | Bader charges likewise", "nearest_atoms": ["Rh1 | 0.28 0.40 0.24 | 0.10 0.15 0.04 | 0.78 0.00 | 0.21 -0.18", "O1 | 0.03 0.32 2.33 | -0.06 -0.04 -0.06 | 0.00 0.00 | -1.28 -1.26", "O2 | 1.38 0.92 -1.48 | -0.08 0.08 -0.03 | 0.01 0.00 | -1.29 -1.30", "O3 | -1.24 1.38 -1.00 | -0.16 -0.15 -0.15 | 0.05 0.00 | -1.29 -1.30", "O4 | -1.82 -1.44 1.06 | -0.01 -0.02 0.00 | 0.00 0.00 | -1.32 -1.32", "O5 | 1.00 -1.82 1.09 | -0.01 -0.19 0.05 | 0.07 0.00 | -1.33 -1.34", "O6 | 0.93 -1.91 -1.64 | -0.02 0.03 0.02 | 0.00 0.00 | -1.36 -1.36", "O7 | -2.03 -1.56 -1.64 | -0.01 -0.03 0.00 | 0.00 0.00 | -1.32 -1.32", "Hf1 | 2.23 2.20 -0.14 | 0.01 0.00 0.07 | -0.01 0.00 | 2.64 2.57", "Zr1 | 1.97 -0.41 2.35 | -0.07 0.00 -0.08 | 0.05 0.00 | 2.63 2.54", "Zr2 | -0.54 2.19 -2.68 | 0.00 -0.04 0.03 | 0.01 0.00 | 2.71 2.71", "Zr3 | -3.25 -0.40 -2.77 | 0.03 0.04 0.03 | 0.00 0.00 | 2.72 2.71"]}, "curves_in_HSE06": {"columns": "x | Q in u½Å | the cell's energy in eV above its own minimum, of Rh_Hf(-4) | of Rh_Hf(-5). Brackets mark a point that the curve leaves out, as one charge's electrons are changing their state there or before it, and a dash one that wasn't obtained.", "points": ["-1.82 | -6.01 | 2.514 | –", "-1.31 | -4.34 | 1.388 | –", "-0.84 | -2.78 | 0.589 | (2.773)", "-0.40 | -1.33 | 0.138 | 1.812", "0.00 | 0.00 | 0.000 | 0.973", "0.25 | 0.83 | 0.054 | 0.559", "0.50 | 1.66 | 0.216 | 0.253", "0.75 | 2.48 | 0.481 | 0.064", "1.00 | 3.31 | 0.845 | 0.000", "1.37 | 4.54 | 1.561 | 0.145", "1.75 | 5.80 | 2.544 | 0.606", "2.14 | 7.08 | 3.814 | 1.407", "2.53 | 8.39 | (5.446) | 2.610"]}, "host_crystal": {"primitive_cell_Å": ["0.0000 5.0511 0.0000", "-0.0077 0.0000 5.0781", "5.2654 0.0000 -0.0080"], "supercell_matrix": [[-2, 1, -1], [1, -2, -1], [-1, -2, 1]], "nearest_image_Å": 12.5, "means_over_directions_in_r²SCAN": {"optical_permittivity": 4.88, "static_permittivity": 23.6, "mean_longitudinal_optical_phonon_meV": 83}, "masses_of_one_band_and_valley_in_HSE06": {"electron": {"density_of_states": 1.8, "harmonic_mean": 1.8}, "hole": {"density_of_states": 2.5, "harmonic_mean": 1.7}}}, "notes_on_the_results": {"notes_with_values_in_HSE06_unless_they_name_another_method": ["This Rh_Hf(-4) lies 0.20 eV above the lowest that was found at that charge, and so is metastable. The level between the two charges' lowest states is at 4.79 eV from the valence band's edge.", "In Rh_Hf(-4), Rh has left its site.", "Rh_Hf(-4) is never the lowest charge (a negative U), by at least 0.14 eV: -3 and -5 are equal at 4.93 eV from the valence band's edge.", "In Rh_Hf(-5), Rh has left its site."]}, "run_times": ["HSE06 relaxation and search for lower electronic states in our DFT code, 4 runs (144 atoms): 32 to 41 s each on one H100.", "HSE06 in our DFT code: both charges' relaxations, the points of both curves, and the searches for lower electronic states (144 atoms): 258 s on one H100.", "HSE06 relaxation of the perfect supercell, and band edges in the primitive cell, in our DFT code (144 atoms): 24 s on one H200.", "HSE06 electron–phonon couplings with the band edges in our DFT code (144 atoms): 153 s on one H100.", "DD-r²SCAN in our DFT code: both charges' relaxations, the points of both curves, and the searches for lower electronic states (144 atoms): 347 s on one H100.", "DD-r²SCAN relaxation of the perfect supercell, and band edges in the primitive cell, in our DFT code (144 atoms): 24 s on one H200.", "HISS in our DFT code: both charges' relaxations, the points of both curves, and the searches for lower electronic states (144 atoms): 346 s on one H100.", "HISS relaxation of the perfect supercell, and band edges in the primitive cell, in our DFT code (144 atoms): 34 s on one H200.", "r²SCAN in our DFT code: both charges' relaxations, the points of both curves, and the searches for lower electronic states (144 atoms): 1,211 s on 32 vCPUs (AMD EPYC 9755).", "r²SCAN relaxation of the perfect supercell, and band edges in the primitive cell, in our DFT code (144 atoms): 17 s on 32 vCPUs (AMD EPYC)."]}